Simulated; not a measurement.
{"formula": "ScAl3C3", "space_group": "P6_3/mmc", "property": "Seebeck coefficient against doping and temperature", "of": {"carriers": "electrons"}, "method": {"name": "Boltzmann equation at a constant relaxation time, on r²SCAN's bands with spin–orbit coupling", "program": "The DFT code and BoltzTraP2 26.3.1", "known_error": "In our tests on 18 doped crystals with gaps under 1 eV in r²SCAN, it missed 76 measured coefficients by 24 μV/K in the median, and nine in ten by under 100. Our checks add no k-points between the lines that a note describes, so a value can occasionally be off by several times what they show, above all where many bands cross near an edge, as in a supercell."}, "notes": ["Each mass is that of one parabolic band with as many electrons and the same conductivity or Seebeck coefficient. Those are of the electrons alone, and count the undoped crystal's own among them.", "The values without an axis are for grains of all orientations side by side.", "While one sign of carrier conducts, the coefficient depends on how the relaxation time changes with energy, and not on its length. The second set of values has scattering in proportion to the density of states, which in doped crystals missed measurements by more, nearly always falling short, and sometimes had the wrong sign.", "The highest power factor is sought among the dopings of 10¹⁷ to 10²¹ per cm³ that give the coefficient the carriers' own sign, and leave the Fermi level within 0.5 eV of the gap.", "Doping only moves the Fermi level in the static crystal's bands, which is crude at 10²¹ per cm³. Phonon drag and polarons are left out, and whether the crystal can be so doped or so heated isn't calculated.", "The remaining notes are on the crystal's structure and ground state.", "In an intermetallic compound, boride, carbide or silicide of a transition metal, the gap in r²SCAN can be too wide as well as too narrow."], "caution": "Some of these results are doubtful; see the notes after them.", "structure": {"cell": {"a": 3.346, "c": 16.722}, "sites": [["Sc", "2a", 0, 0, 0], ["Al", "2c", "1/3", "2/3", 0.25], ["Al", "4f", "1/3", "2/3", 0.6295], ["C", "2d", "1/3", "2/3", 0.75], ["C", "4f", "1/3", "2/3", 0.0869]], "relaxed_in": "r²SCAN", "starting_structure": "a calculated one from the Materials Project"}, "values": {"net_doping_per_cm3": [1e+18, 1e+19, 1e+20, 1e+21], "seebeck_coefficient_microvolt_per_K": {"300 K": [-501, -312, -135, -39], "600 K": [-98, -325, -214, -74], "900 K": [-58, -138, -249, -103]}, "seebeck_coefficient_with_scattering_by_density_of_states_microvolt_per_K": {"300 K": [-443, -265, -96, -16], "600 K": [112, -183, -161, -41], "900 K": [92, 37, -170, -66]}, "seebeck_coefficient_by_axis_microvolt_per_K": {"a": {"300 K": [-506, -312, -136, -43], "600 K": [-332, -378, -218, -79], "900 K": [-251, -293, -265, -108]}, "c": {"300 K": [-474, -307, -131, -11], "600 K": [230, -115, -193, null], "900 K": [203, 159, -159, null]}}, "conductivity_over_relaxation_time_1e18_per_ohm_m_s": {"300 K": [0.071, 0.71, 6.9, 58], "600 K": [0.43, 0.79, 6.6, 57], "900 K": [1.9, 2.0, 6.5, 55]}, "conductivity_over_relaxation_time_by_axis_1e18_per_ohm_m_s": {"a": {"300 K": [0.089, 0.89, 8.7, 78], "600 K": [0.38, 0.95, 8.4, 76], "900 K": [1.6, 2.0, 8.3, 74]}, "c": {"300 K": [0.036, 0.35, 3.3, 19], "600 K": [0.54, 0.48, 3.0, null], "900 K": [2.4, 2.1, 2.8, null]}}, "undoped_seebeck_coefficient_microvolt_per_K": {"300 K": -15, "600 K": -39, "900 K": -49}, "undoped_seebeck_coefficient_with_scattering_by_density_of_states_microvolt_per_K": {"300 K": 288, "600 K": 150, "900 K": 97}, "undoped_seebeck_coefficient_by_axis_microvolt_per_K": {"a": {"300 K": -434, "600 K": -299, "900 K": -245}, "c": {"300 K": 424, "600 K": 259, "900 K": 207}}, "undoped_conductivity_over_relaxation_time_1e18_per_ohm_m_s": {"300 K": 0.0096, "600 K": 0.43, "900 K": 1.9}, "undoped_conductivity_over_relaxation_time_by_axis_1e18_per_ohm_m_s": {"a": {"300 K": 0.0074, "600 K": 0.34, "900 K": 1.6}, "c": {"300 K": 0.014, "600 K": 0.6, "900 K": 2.5}}, "undoped_carriers_of_each_sign_per_cm3": {"300 K": 6.5e+16, "600 K": 3.1e+18, "900 K": 1.5e+19}, "fermi_level_above_the_conduction_band_bottom_eV": {"300 K": [-0.09, -0.03, 0.06, 0.28], "600 K": [-0.16, -0.11, 0.03, 0.27], "900 K": [-0.18, -0.16, -0.03, 0.26]}, "conductivity_mass_in_electron_masses": {"300 K": [0.4, 0.4, 0.41, 0.49], "600 K": [0.42, 0.42, 0.43, 0.5], "900 K": [0.45, 0.45, 0.45, 0.51]}, "seebeck_mass_in_electron_masses": {"300 K": [1.1, 1.1, 1.1, 1.3], "600 K": [1.2, 1.2, 1.2, 1.3], "900 K": [1.2, 1.2, 1.2, 1.2]}, "highest_power_factor_over_relaxation_time_1e10_W_per_m_K2_s": {"300 K": 13, "600 K": 36, "900 K": 62}, "doping_at_that_power_factor_per_cm3": {"300 K": 1e+20, "600 K": 3e+20, "900 K": 5e+20}, "seebeck_coefficient_at_that_power_factor_microvolt_per_K": {"300 K": -128, "600 K": -131, "900 K": -140}, "gap_of_these_bands_eV": 0.29}, "ground_state": {"method": "r²SCAN", "program": "dft", "energy_above_hull_meV_per_atom": 0, "magnetic_order": "none"}, "notes_on_the_results": {"notes": ["The undoped crystal's own electrons and holes change the coefficient by 10 μV/K or more up to 10¹⁹ per cm³ at 600 K and up to 10²⁰ at 900 K, and the second set's often at heavier doping and lower temperature too. Those values hang on the gap, and on giving electrons and holes the same relaxation time. r²SCAN usually makes a gap too narrow. HSE06 gives these bands a gap of 0.74 eV.", "The bands have a gap of 0.29 eV, against a gap of 0.29 eV without spin–orbit coupling.", "The sums count the calculated bands' states within 1.2 eV of the band edges, with BoltzTraP2's limit on the Fermi function's argument (fd._FD_XMAX) set to 60. For the second set, our script finds the mean squared velocity at each energy in bins of 0.005 meV, on up to eight randomly shifted k-meshes.", "BoltzTraP2 interpolated the bands from 231 k-points that symmetry leaves distinct, and misses further points near the edges by about 1 meV. The crystal's lattice planes lie up to 16.7 Å apart, so each k-point near a band edge was put on a line of 12 across the zone, at right angles to those planes. As a check, the sums were repeated with lines of half as many, and with a Fourier series that is smoother from one line to the next, and on a coarser mesh of the interpolated bands, each time with other random shifts. That changes the given tables of Seebeck coefficients and conductivities by 5% or less, with a coefficient's size taken as at least 86 μV/K and at most 500. Any that it changes by over 5%, or doesn't give, is null, as is an axis's coefficient wherever its conductivity is. So is any mass or power factor that rests on one, or itself changes by over 10%, or whose best doping isn't settled.", "The undoped values hang on the gap, and the coefficient above all on the assumption that electrons and holes have the same relaxation time. At 300, 600 and 900 K the two sets disagree even in its sign, so the bands alone don't settle it. At 300 K they hold only for a perfect crystal, since a real one's defects can outnumber so few carriers.", "The remaining notes are on the crystal's structure and ground state.", "The crystal's relaxation began in space group P6_3mc with 14 atoms in the primitive cell, and ended within 0.03 Å of the higher symmetry of space group P6_3/mmc."]}, "run_times": {"this_property": ["r²SCAN+SOC single point with band energies, 3 runs (14 atoms, 162 k-points): from 13 s (bands at 32 k-points) to 18 s (bands at 82 k-points) on 16 vCPUs (AMD EPYC), summing to 44 s.", "r²SCAN+SOC single point with band energies (14 atoms, 162 k-points, bands at 121 k-points): 2.6 min on 4 vCPUs (Intel Xeon).", "BoltzTraP2, band interpolation and Boltzmann transport, 4 runs (14 atoms, 7 bands): from 14 s to 25 s (both of those: 231 irreducible k-points) on 4 vCPUs (AMD EPYC), summing to 73 s.", "Together these used 27 vCPU-minutes."]}}